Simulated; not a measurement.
{"step": "Ir(Me-amd)(CO)2* + O* → Ir(CO)2* + CH3NC(CH3)(O)NCH3*", "abbreviations": {"Me-amd": "N,N'-dimethylacetamidinate, C4H9N2"}, "face": "Ir(111)", "about": "Part of a network of reactions for the thermal atomic layer deposition of Ir on itself. The slab was cut from the crystal at rev-vdW-DF2's lattice (a = 3.859 Å), and is 11.1 Å thick, with its lowest 67% of atoms held. In rev-vdW-DF2's tests of this slab with Cl, CO and an adatom, a finer k-mesh than the energies' moved an energy of adsorption by up to 0.02 eV (1.0%), a wider cell (where the site was the same) by 0.05 eV (2.3%), and more held layers by 0.06 eV (2.9%), where the percentages are of those energies' mean size.", "method": "Plane-wave PAW DFT in our DFT code. rev-vdW-DF2 made the structures and vibrations, from starts that learned potentials proposed, and r²SCAN+rVV10, optB88-vdW and RPBE are single points on those structures. optB88-vdW is close kin to rev-vdW-DF2, so their agreement shows little, and RPBE has no dispersion, so it binds large fragments too weakly. A star marks what is adsorbed. Each fragment is alone in its cell on a clean face, where a film that grows is crowded and rough. Energies are electronic, with no zero-point energy unless they say so. The slab is Ir150, with its lowest 100 atoms held, in a cell of 1.61 nm² by 30 Å, with a dipole correction. Its k-mesh is 2×2 shifted for structures and 3×3 shifted for energies, which are extrapolated from a Gaussian smearing of 0.2 eV. Each energy had a search for lower electronic states. rev-vdW-DF2's also tested for a magnet, and the other methods have spin only where it found one. Wavenumbers are with the slab held still, so by the reduced mass the stretch of a bond to one of its atoms is too low, by up to about half where that atom is much the lighter. Reactants and products are each at their lowest found, and apart, from runs that aren't among those timed here. For a metal complex that any cycle doses, a whole silane, H2, O2, O3 and N2O, that is only among the forms in which it lands from the gas. Atoms count as bonded within 1.22 times the sum of their covalent radii plus 0.1 Å, and hollows of different stacking aren't told apart.", "search": "The learned potential PET-MAD began 32 scans, and refined the lowest. Another learned potential climbed from 32 copies of the lowest tops. DFT tried 1 of the lowest paths, and a lower one may exist. Moves between sites and conformers are taken to be faster than the step. One calculator jumped between all these structures, which is the likely cause of any warning on its trajectory's energy.", "known_errors": ["Against 15 barriers of small molecules on Ru, Rh, Ir and NiAl, derived from measurements (three are those of functionals that match molecular beams, one of them RPBE), the mean absolute error was 0.41 eV (46% of the mean size) in rev-vdW-DF2, 0.50 (55%) in r²SCAN+rVV10, 0.35 (39%) in optB88-vdW and 0.16 (18%) in RPBE. On average rev-vdW-DF2 put the 7 from the gas 0.56 eV (77%) too low, the 5 splittings on the surface 0.29 eV (31%) too low and the 3 recombinations 0.28 eV (22%) too high. In rev-vdW-DF2, 29 differences between them of over 0.2 eV (0.87 on average) were 58% off, and 86% had the right sign. So rev-vdW-DF2 missed our pass mark (0.2 eV and 25%, with differences under 50% off and 85% right in sign). RPBE met it. Trends between faces are barely tested. No measured case had a halogen, a precursor or a large ligand, or was on Mo or a silicide.", "In all 26 whole reactions that were checked against tabulated enthalpies (of metal halides, carbonyls and RuO₄), all four methods put the way from the gaseous precursor to the film too far uphill, by a mean 1.6 to 1.9 eV a molecule (47% to 57% of the mean size). Their spread doesn't show this error, and how it's shared among the steps is unknown.", "A random 162 steps were searched again on PET-MAD alone, about three times as hard and from another seed. In rev-vdW-DF2 its top was over 0.1 eV lower (about 14% of a typical barrier) in 24, and that much higher in 11. Only 10 of the lower ones were converged saddles that lead to the products, and those were at most 0.5 eV lower.", "As a test of the program alone, VASP made r²SCAN+rVV10 single points on the same structures for 1099 steps of smaller fragments without spin. Its barriers differed from our DFT code's by a mean 0.004 eV (0.6% of their mean size), and by at most 0.03."], "outcome": "On the lowest proposed path DFT couldn't converge this step's saddle, so the barrier is only an estimate, which may be too high or too low. The top is no stationary point: DFT relaxed it with its reacting coordinates held where PET-MAD's path was highest, and with springs on any other bond within the adsorbate that was about to part. ", "reaction_energy_eV": {"rev-vdW-DF2": 0.79, "r²SCAN+rVV10": 0.82, "optB88-vdW": 0.77, "RPBE": 0.93, "range": "0.16 eV, 19% of their mean size (0.05 eV without RPBE)", "signs": "agree"}, "in_rev-vdW-DF2": {"apart": {"Ir(Me-amd)(CO)2*": "Ir to 3 Ir; C to 1 Ir (×2)", "O*": "O to 3 Ir", "Ir(CO)2*": "Ir to 3 Ir", "CH3NC(CH3)(O)NCH3*": "N to 1 Ir (×2); O to 1 Ir"}, "at_the_top": {"bonds_to_the_slab_Å": {"Ir1–Ir(s)": [2.56, 2.68, 2.72], "N6–Ir(s)": [1.91], "N12–Ir(s)": [2.0], "C19–Ir(s)": [2.05], "O21–Ir(s)": [2.01]}, "own_bonds_Å": {"C2–N6": 1.47, "N6–C7": 1.77, "C7–C8": 1.53, "N12–C13": 1.47, "Ir1–C17": 1.85, "C17–O18": 1.17, "Ir1–C19": 1.96, "C19–O20": 1.19, "C7–O21": 1.31}, "bader_charge_e": -0.8, "bader_charges_e": {"Ir1": 0.29, "C2": 0.28, "N6": -0.73, "C7": 1.13, "C8": 0.02, "N12": -0.89, "C13": 0.3, "C17": 0.88, "O18": -1.11, "C19": 0.81, "O20": -1.08, "O21": -1.03}, "work_function_eV": {"clean": 5.75, "with_it": 5.2}, "d_band_centre_of_the_bonded_atoms_when_clean_eV": -2.13, "largest_move_of_a_slab_atom_Å": 0.23, "wavenumbers_cm-1": "352i 41 52 62 70 79 107 122 129 132 147 168 177 220 226 249 274 294 316 348 383 389 411 412 435 442 473 511 517 555 589 615 750 930 968 995 998 1035 1050 1065 1091 1135 1267 1348 1360 1380 1382 1394 1402 1416 1438 1446 1767 1933 2782 2855 2877 2934 2937 2998 3027 3035 3080"}}, "notes": ["Whatever has over nine atoms other than H is in a wider cell than the rest. Each energy is taken against its own cell's clean slab.", "Past the top further bonds part, to give Ir(CO)2* + CH3NC(CH3)O* + CH3N*, so the path doesn't end at the equation's products, and any backward rate follows only from detailed balance."], "run_times": ["a search for a fragment's poses with the learned potential PET-MAD (170 atoms): 3,272 s on 16 vCPUs (AMD EPYC).", "a search for a step's saddles with the learned potential PET-MAD (171 atoms): 3,482 s on 16 vCPUs (AMD EPYC).", "rev-vdW-DF2 search for a saddle and its ends in our DFT code, with the learned potential PET-MAD choosing the steps (171 atoms): 24,189 s on 16 vCPUs (Intel Xeon).", "rev-vdW-DF2 relaxation of a slab in our DFT code (150 atoms): 177 s on 16 vCPUs (AMD EPYC).", "a run of our DFT code that needed more memory, 2 runs (150 to 171 atoms): 258 to 260 s each on 16 vCPUs (AMD EPYC).", "rev-vdW-DF2 single point on a slab in our DFT code, with a search for lower electronic states, 2 runs (150 to 171 atoms): 962 to 1,596 s each on 32 vCPUs (AMD EPYC, Intel Xeon).", "r²SCAN+rVV10 single point on a slab in our DFT code, with a search for lower electronic states, 2 runs (150 to 171 atoms): 475 to 760 s each on 16 vCPUs (AMD EPYC).", "optB88-vdW single point on a slab in our DFT code, with a search for lower electronic states, 2 runs (150 to 171 atoms): 189 to 503 s each on 16 vCPUs (AMD EPYC, Intel Xeon).", "RPBE single point on a slab in our DFT code, with a search for lower electronic states, 2 runs (150 to 171 atoms): 123 to 472 s each on 16 vCPUs (AMD EPYC, Intel Xeon).", "rev-vdW-DF2 single point on a slab in our DFT code, with a search for lower electronic states (150 atoms): 111 s on 16 vCPUs (AMD EPYC).", "searches for saddles and their ends with a learned potential, and not DFT (171 atoms): 24 s on one shared H100.", "rev-vdW-DF2 force constants of an adsorbate by finite differences in our DFT code, 4 runs (171 atoms): 1,807 to 4,543 s each on 16 vCPUs (AMD EPYC, Intel Xeon)."]}